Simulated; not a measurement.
{"material": "NbAu₂ on Si(001)", "family": "metallic compounds on silicon and germanium", "design": {"semiconductor": "Si", "face": "(001)", "contact": "NbAu2"}, "name": "NbAu₂ on Si(001)", "semiconductor": "Si", "semiconductor_face": "(001)", "contact": "NbAu2", "contact_structure": "relaxed from COD 1510446", "contact_space_group": "P6/mmm", "spin": "none, so any magnetic order is left out", "terminating_element": null, "segregated_element": null, "method": "Periodic cells of alternating semiconductor and contact, each with two interfaces and its own orientation of the contact, which takes the strain. The learned potential PET-MAD chose each cell's endings and arrangement. Our DFT code then relaxed all but the semiconductor's middle in r²SCAN (PAW, 480 eV). A barrier joins r²SCAN's Fermi level to the bulk's HSE06 band edges through the electrostatic potential in that middle, with spin–orbit coupling in the valence edge. It and the interface energy are means of the cell's two interfaces. The interface energy is against the bulk semiconductor and the strained contact, whose strain energy is the learned potential's, at the chemical potentials given, and against the pure element for any added atoms. A relaxation has settled once its forces are under 0.12 eV/Å and the next step promises under 0.03 eV, or once they are under 0.35 eV/Å and two steps have gained under 0.03 eV.", "check_against_measurements": {"summary": "This method failed its comparison with measurements on such contacts. Against published barriers of 12 compound contacts on Si and Ge, half of them sputtered nitrides and most with one reading, it was 0.30 eV off (root mean square). The difference between two contacts was 0.36 eV off, which is worse than the 0.26 eV of predicting none, and had the right sign in only 7 of 18 pairs that differ by 0.2 eV or more. Three of the nitrides, including the worst miss, had an amorphous layer at the interface, which the calculation lacks, but it fails without them too. SiGe and interface energies are unchecked. So these values are this method's, and aren't known to be a real contact's.", "properties": {}}, "notes": ["every interface is clean and at 0 K; the search lets the outer 3 to 4 Å of each crystal mix, which for a reactive metal can take up most or all of the contact, as that may be only 11 Å thick", "the search is short and can miss the lowest arrangement, and the barriers have no image lowering or band bending", "the k-mesh is shifted to leave out the zone's centre, so states at a band's very edge aren't sampled; a negative barrier means that the Fermi level lies in the band, and its size is rough", "VASP supplied the band edges' small steps from the k-mesh to the true extrema, and the spin–orbit shift"], "caution": "Some of these results are doubtful; see the notes after them.", "electron_barrier_eV": 0.49, "hole_barrier_eV": 0.62, "hse06_band_gap_eV": 1.12, "interface_energy_J_per_m2": 0.91, "values_are": "means over the cells", "cells_without_a_result": 0, "barrier_standard_error_eV": 0.07, "barrier_standard_error_is": "from the 0.14 eV by which such a contact's cells usually scatter", "chemical_potentials_against_the_elements_eV": {"Si": 0.0, "Nb": -0.25, "Au": -0.13}, "cells": [{"contact_face": "(11-20)", "contact_strains_percent": [1.1, -0.8], "area_angstrom2": 44.4, "formula": "Au24Nb16Si48", "electron_barrier_eV": 0.4, "hole_barrier_eV": 0.72, "interface_energy_J_per_m2": 0.84, "depth_of_the_deepest_atom_whose_bonding_differs_from_the_bulks_angstrom": 4.1, "k_mesh": [6, 4, 1], "largest_force_eV_per_angstrom": 0.08, "relaxation_settled": true, "thickest_mixed_layer_angstrom": 0.6, "contact_atoms": 40, "contact_atoms_over_3.6_angstrom_from_the_semiconductors": 24, "structure_from_the_learned_potential": {"lattice_angstrom": [[3.846, 3.846, 0.0], [-7.693, 3.846, 0.0], [2.586, -1.165, 36.872]], "species": ["Nb", "Nb", "Au", "Au", "Au", "Au", "Au", "Au", "Nb", "Nb", "Au", "Au", "Si", "Si", "Si", "Nb", "Nb", "Si", "Si", "Si", "Si", "Si", "Si", "Si", "Si", "Si", "Si", "Si", "Si", "Si", "Si", "Si", "Si", "Si", "Si", "Si", "Si", "Si", "Si", "Si", "Si", "Si", "Si", "Si", "Si", "Si", "Si", "Si", "Si", "Si", "Si", "Si", "Si", "Si", "Si", "Si", "Si", "Si", "Si", "Si", "Nb", "Nb", "Si", "Si", "Au", "Nb", "Au", "Nb", "Au", "Au", "Au", "Au", "Au", "Au", "Nb", "Nb", "Nb", "Nb", "Au", "Au", "Au", "Au", "Nb", "Nb", "Au", "Au", "Au", "Au"], "cartesian_positions_angstrom": [[-1.014, 0.847, -15.079], [0.893, 2.779, -15.043], [-3.901, 5.67, -15.017], [-5.839, 3.764, -14.974], [-1.941, 3.718, -14.807], [-0.04, 5.636, -14.737], [2.701, 2.925, -12.723], [0.769, 0.993, -12.662], [-2.172, 5.86, -12.647], [-4.095, 3.979, -12.621], [-1.956, 1.969, -12.562], [0.063, 3.799, -12.296], [-0.036, 5.808, -10.882], [-3.935, 5.751, -10.565], [-0.073, 1.97, -10.44], [-2.037, 3.94, -10.294], [-5.795, 3.671, -10.296], [1.882, 2.05, -8.962], [-2.488, 1.894, -8.694], [-1.037, 5.733, -8.576], [-5.751, 3.903, -7.541], [-1.944, 3.837, -7.455], [1.938, 3.835, -7.483], [-3.866, 3.888, -6.117], [3.874, 3.84, -6.149], [0.005, 3.809, -6.118], [-3.846, 5.77, -4.76], [0.0, 1.923, -4.76], [0.0, 5.77, -4.76], [-1.923, 1.923, -3.4], [-1.923, 5.77, -3.4], [1.923, 1.923, -3.4], [-1.923, 3.846, -2.04], [-5.77, 3.846, -2.04], [1.923, 3.846, -2.04], [3.846, 3.846, -0.68], [0.0, 3.846, -0.68], [-3.846, 3.846, -0.68], [0.0, 1.923, 0.68], [0.0, 5.77, 0.68], [-3.846, 5.77, 0.68], [-1.923, 5.77, 2.04], [1.923, 1.923, 2.04], [-1.923, 1.923, 2.04], [-5.77, 3.846, 3.4], [1.923, 3.846, 3.4], [-1.923, 3.846, 3.4], [0.0, 3.846, 4.76], [-3.846, 3.846, 4.76], [0.0, 0.0, 4.76], [-0.002, 5.782, 6.12], [-3.878, 5.76, 6.123], [0.001, 1.919, 6.13], [-1.943, 5.866, 7.44], [-1.931, 1.824, 7.471], [1.905, 1.935, 7.523], [-1.443, 3.85, 8.49], [-5.87, 3.903, 8.911], [1.978, 3.805, 8.939], [0.05, 4.004, 10.346], [-2.058, 5.614, 10.302], [-2.012, 2.202, 10.307], [-3.926, 7.514, 10.578], [-4.08, 3.779, 10.646], [0.781, 1.98, 11.524], [-4.096, 5.48, 12.584], [-1.133, 4.271, 12.684], [-5.948, 3.455, 12.674], [2.309, 4.245, 12.658], [-3.22, 2.54, 12.849], [1.408, 1.83, 14.535], [-2.242, 5.448, 14.958], [-4.151, 7.408, 14.98], [-4.332, 3.704, 15.039], [-1.354, 2.577, 15.023], [0.565, 4.519, 15.048], [-6.154, 3.552, 17.276], [-4.217, 5.488, 17.28], [-1.269, 4.443, 17.307], [-3.246, 2.578, 17.278], [0.668, 2.505, 17.164], [-1.328, 0.654, 17.312], [-1.33, 2.575, 19.639], [0.605, 4.499, 19.65], [3.436, 3.593, 19.677], [1.516, 1.666, 19.605], [-2.327, 5.504, 19.541], [-4.24, 3.576, 19.568]]}, "structure_relaxed_in_r2scan": {"lattice_angstrom": [[3.846, 3.846, 0.0], [-7.693, 3.846, 0.0], [2.577, -1.235, 36.831]], "species": ["Nb", "Nb", "Au", "Au", "Au", "Au", "Au", "Au", "Nb", "Nb", "Au", "Au", "Si", "Si", "Si", "Nb", "Nb", "Si", "Si", "Si", "Si", "Si", "Si", "Si", "Si", "Si", "Si", "Si", "Si", "Si", "Si", "Si", "Si", "Si", "Si", "Si", "Si", "Si", "Si", "Si", "Si", "Si", "Si", "Si", "Si", "Si", "Si", "Si", "Si", "Si", "Si", "Si", "Si", "Si", "Si", "Si", "Si", "Si", "Si", "Si", "Nb", "Nb", "Si", "Si", "Au", "Nb", "Au", "Nb", "Au", "Au", "Au", "Au", "Au", "Au", "Nb", "Nb", "Nb", "Nb", "Au", "Au", "Au", "Au", "Nb", "Nb", "Au", "Au", "Au", "Au"], "cartesian_positions_angstrom": [[-0.962, 0.866, -15.034], [0.938, 2.789, -14.996], [-3.882, 5.7, -14.962], [-5.808, 3.785, -14.926], [-1.937, 3.747, -14.827], [-0.011, 5.647, -14.754], [2.766, 2.907, -12.622], [0.793, 1.021, -12.611], [-2.114, 5.873, -12.633], [-4.042, 3.959, -12.58], [-1.93, 1.995, -12.599], [0.079, 3.824, -12.366], [0.006, 5.79, -10.858], [-3.89, 5.703, -10.48], [-0.016, 2.062, -10.44], [-1.982, 3.905, -10.264], [-5.786, 3.657, -10.268], [1.946, 2.027, -8.941], [-2.499, 1.912, -8.671], [-1.015, 5.715, -8.547], [-5.752, 3.896, -7.532], [-1.948, 3.848, -7.443], [1.928, 3.838, -7.483], [-3.87, 3.884, -6.114], [3.873, 3.838, -6.147], [0.003, 3.812, -6.116], [-3.846, 5.77, -4.76], [0.0, 1.923, -4.76], [0.0, 5.77, -4.76], [-1.923, 1.923, -3.4], [-1.923, 5.77, -3.4], [1.923, 1.923, -3.4], [-1.923, 3.846, -2.04], [-5.77, 3.846, -2.04], [1.923, 3.846, -2.04], [3.846, 3.846, -0.68], [0.0, 3.846, -0.68], [-3.846, 3.846, -0.68], [0.0, 1.923, 0.68], [0.0, 5.77, 0.68], [-3.846, 5.77, 0.68], [-1.923, 5.77, 2.04], [1.923, 1.923, 2.04], [-1.923, 1.923, 2.04], [-5.77, 3.846, 3.4], [1.923, 3.846, 3.4], [-1.923, 3.846, 3.4], [0.0, 3.846, 4.76], [-3.846, 3.846, 4.76], [0.0, 0.0, 4.76], [0.013, 5.81, 6.117], [-3.858, 5.756, 6.134], [0.03, 1.904, 6.12], [-1.924, 5.818, 7.452], [-1.898, 1.963, 7.462], [1.928, 1.916, 7.541], [-0.989, 3.911, 8.532], [-5.798, 3.86, 8.899], [1.481, 3.895, 8.745], [0.075, 4.348, 10.721], [-2.325, 5.561, 10.219], [-1.776, 2.136, 10.225], [-3.969, 7.619, 10.474], [-4.096, 3.541, 10.615], [0.844, 2.073, 11.535], [-4.15, 5.399, 12.532], [-1.331, 4.314, 12.678], [-6.018, 3.404, 12.634], [2.455, 4.241, 12.635], [-3.209, 2.403, 12.769], [1.466, 1.713, 14.652], [-2.281, 5.409, 14.973], [-4.172, 7.355, 14.975], [-4.288, 3.583, 14.98], [-1.327, 2.5, 14.99], [0.598, 4.444, 15.004], [-6.127, 3.496, 17.261], [-4.196, 5.434, 17.276], [-1.264, 4.411, 17.282], [-3.227, 2.531, 17.254], [0.65, 2.472, 17.199], [-1.324, 0.6, 17.302], [-1.297, 2.518, 19.629], [0.62, 4.446, 19.63], [3.484, 3.527, 19.644], [1.566, 1.6, 19.592], [-2.294, 5.431, 19.539], [-4.205, 3.499, 19.56]]}}, {"contact_face": "(11-21)", "contact_strains_percent": [6.9, -4.7], "area_angstrom2": 59.2, "formula": "Au31Nb15Si73", "electron_barrier_eV": 0.63, "hole_barrier_eV": 0.49, "interface_energy_J_per_m2": 0.62, "rough_electron_barriers_at_the_semiconductors_upper_and_lower_faces_from_the_field_in_its_middle_eV": [0.71, 0.55], "k_mesh": [4, 4, 1], "largest_force_eV_per_angstrom": 0.101, "relaxation_settled": true, "thickest_mixed_layer_angstrom": 3.4, "contact_atoms": 46, "contact_atoms_over_3.6_angstrom_from_the_semiconductors": 21, "structure_from_the_learned_potential": {"lattice_angstrom": [[7.693, 0.0, 0.0], [0.0, 7.693, 0.0], [-0.324, 1.85, 38.268]], "species": ["Nb", "Nb", "Si", "Au", "Au", "Au", "Nb", "Nb", "Si", "Si", "Au", "Au", "Nb", "Au", "Au", "Si", "Si", "Si", "Si", "Si", "Si", "Si", "Si", "Si", "Si", "Si", "Si", "Si", "Si", "Si", "Si", "Si", "Si", "Si", "Si", "Si", "Si", "Si", "Si", "Si", "Si", "Si", "Si", "Si", "Si", "Si", "Si", "Si", "Si", "Si", "Si", "Si", "Si", "Si", "Si", "Si", "Si", "Si", "Si", "Si", "Si", "Si", "Si", "Si", "Si", "Si", "Si", "Si", "Si", "Si", "Si", "Si", "Si", "Si", "Si", "Si", "Si", "Si", "Si", "Si", "Si", "Si", "Si", "Si", "Si", "Au", "Au", "Au", "Au", "Nb", "Nb", "Au", "Au", "Au", "Au", "Nb", "Nb", "Au", "Au", "Au", "Au", "Nb", "Nb", "Au", "Au", "Au", "Au", "Nb", "Nb", "Au", "Au", "Au", "Au", "Nb", "Nb", "Au", "Au", "Au", "Au"], "cartesian_positions_angstrom": [[5.592, 5.823, -15.734], [1.558, 2.03, -15.607], [0.278, 4.467, -15.049], [4.501, 0.706, -14.881], [4.246, 3.31, -14.728], [0.648, 6.81, -14.557], [3.522, 5.928, -13.928], [7.163, 2.105, -13.86], [5.907, 4.574, -13.398], [1.878, 3.501, -13.275], [2.075, 0.906, -12.988], [5.975, 7.157, -12.955], [1.894, 5.88, -11.831], [4.033, 3.82, -11.782], [7.502, 3.861, -11.653], [3.973, 7.632, -11.629], [0.108, 0.143, -11.551], [3.95, 1.906, -10.299], [3.855, 5.679, -10.2], [7.687, 1.983, -10.166], [7.607, 5.782, -10.181], [1.995, 1.916, -8.929], [5.777, 1.918, -8.825], [1.887, 5.775, -8.844], [5.728, 5.805, -8.798], [1.939, 3.817, -7.52], [1.929, 0.027, -7.51], [5.772, 3.843, -7.476], [5.756, 0.029, -7.441], [3.843, 3.851, -6.125], [3.826, 0.001, -6.112], [0.018, 3.844, -6.133], [0.013, -0.002, -6.123], [3.846, 5.77, -4.76], [3.846, 1.923, -4.76], [0.0, 5.77, -4.76], [0.0, 1.923, -4.76], [5.77, 1.923, -3.4], [5.77, 5.77, -3.4], [1.923, 1.923, -3.4], [1.923, 5.77, -3.4], [5.77, 3.846, -2.04], [5.77, 7.693, -2.04], [1.923, 3.846, -2.04], [1.923, 7.693, -2.04], [0.0, 0.0, -0.68], [0.0, 3.846, -0.68], [3.846, 0.0, -0.68], [3.846, 3.846, -0.68], [0.0, 1.923, 0.68], [0.0, 5.77, 0.68], [3.846, 1.923, 0.68], [3.846, 5.77, 0.68], [1.923, 5.77, 2.04], [1.923, 1.923, 2.04], [5.77, 5.77, 2.04], [5.77, 1.923, 2.04], [1.923, 7.693, 3.4], [1.923, 3.846, 3.4], [5.77, 7.693, 3.4], [5.77, 3.846, 3.4], [3.846, 3.846, 4.76], [3.846, 0.0, 4.76], [0.0, 3.846, 4.76], [0.0, 0.0, 4.76], [3.843, 5.766, 6.123], [3.844, 1.926, 6.123], [7.692, 5.772, 6.124], [7.692, 1.919, 6.125], [1.921, 5.753, 7.49], [1.922, 1.931, 7.488], [5.767, 5.776, 7.485], [5.766, 1.907, 7.487], [1.937, 7.689, 8.824], [5.787, 3.842, 8.821], [1.895, 3.84, 8.884], [5.742, 7.686, 8.879], [3.876, 3.839, 10.173], [0.024, 7.685, 10.174], [3.803, 7.683, 10.264], [7.648, 3.835, 10.267], [0.006, 5.807, 11.575], [3.858, 1.961, 11.574], [3.856, 5.714, 11.578], [0.003, 1.865, 11.581], [1.919, 5.253, 12.942], [5.763, 1.413, 12.954], [1.921, 2.406, 12.942], [5.766, 6.258, 12.95], [4.396, 3.838, 13.764], [0.573, 7.676, 13.767], [3.63, 6.375, 14.768], [7.504, 2.511, 14.768], [3.635, 1.307, 14.773], [7.496, 5.141, 14.76], [2.466, 3.84, 15.596], [6.34, 7.676, 15.59], [5.29, 5.127, 16.437], [1.458, 1.305, 16.493], [5.313, 2.509, 16.462], [1.432, 6.377, 16.482], [0.234, 3.844, 17.355], [4.142, 7.677, 17.361], [3.08, 5.138, 18.2], [6.919, 1.305, 18.237], [3.122, 2.498, 18.232], [6.846, 6.367, 18.231], [5.741, 3.839, 19.095], [1.997, 7.681, 19.103], [0.834, 5.146, 19.925], [4.748, 1.365, 20.063], [0.892, 2.522, 19.947], [4.581, 6.409, 20.03], [3.545, 3.866, 20.838], [7.504, 7.668, 20.791], [6.198, 5.044, 21.676], [2.426, 1.34, 21.783], [6.525, 2.422, 21.866], [2.257, 6.394, 21.837]]}, "structure_relaxed_in_r2scan": {"lattice_angstrom": [[7.693, 0.0, 0.0], [0.0, 7.693, 0.0], [-0.284, 1.855, 38.294]], "species": ["Nb", "Nb", "Si", "Au", "Au", "Au", "Nb", "Nb", "Si", "Si", "Au", "Au", "Nb", "Au", "Au", "Si", "Si", "Si", "Si", "Si", "Si", "Si", "Si", "Si", "Si", "Si", "Si", "Si", "Si", "Si", "Si", "Si", "Si", "Si", "Si", "Si", "Si", "Si", "Si", "Si", "Si", "Si", "Si", "Si", "Si", "Si", "Si", "Si", "Si", "Si", "Si", "Si", "Si", "Si", "Si", "Si", "Si", "Si", "Si", "Si", "Si", "Si", "Si", "Si", "Si", "Si", "Si", "Si", "Si", "Si", "Si", "Si", "Si", "Si", "Si", "Si", "Si", "Si", "Si", "Si", "Si", "Si", "Si", "Si", "Si", "Au", "Au", "Au", "Au", "Nb", "Nb", "Au", "Au", "Au", "Au", "Nb", "Nb", "Au", "Au", "Au", "Au", "Nb", "Nb", "Au", "Au", "Au", "Au", "Nb", "Nb", "Au", "Au", "Au", "Au", "Nb", "Nb", "Au", "Au", "Au", "Au"], "cartesian_positions_angstrom": [[5.64, 5.805, -15.779], [1.55, 2.066, -15.587], [0.247, 4.47, -15.025], [4.471, 0.72, -14.889], [4.22, 3.32, -14.705], [0.635, 6.835, -14.569], [3.522, 5.929, -13.973], [7.169, 2.091, -13.851], [5.915, 4.585, -13.392], [1.898, 3.525, -13.248], [2.095, 0.887, -12.992], [5.975, 7.18, -12.99], [1.895, 5.868, -11.856], [4.05, 3.82, -11.777], [7.53, 3.849, -11.651], [3.987, 7.636, -11.634], [0.11, 0.154, -11.567], [3.945, 1.903, -10.316], [3.832, 5.702, -10.195], [7.675, 1.962, -10.158], [7.65, 5.764, -10.176], [1.994, 1.906, -8.938], [5.764, 1.908, -8.834], [1.899, 5.77, -8.813], [5.741, 5.812, -8.822], [1.945, 3.803, -7.518], [1.927, 0.032, -7.506], [5.771, 3.843, -7.495], [5.75, 0.025, -7.447], [3.848, 3.851, -6.128], [3.825, 0.001, -6.11], [0.017, 3.843, -6.14], [0.008, -0.002, -6.126], [3.846, 5.77, -4.76], [3.846, 1.923, -4.76], [0.0, 5.77, -4.76], [0.0, 1.923, -4.76], [5.77, 1.923, -3.4], [5.77, 5.77, -3.4], [1.923, 1.923, -3.4], [1.923, 5.77, -3.4], [5.77, 3.846, -2.04], [5.77, 7.693, -2.04], [1.923, 3.846, -2.04], [1.923, 7.693, -2.04], [0.0, 0.0, -0.68], [0.0, 3.846, -0.68], [3.846, 0.0, -0.68], [3.846, 3.846, -0.68], [0.0, 1.923, 0.68], [0.0, 5.77, 0.68], [3.846, 1.923, 0.68], [3.846, 5.77, 0.68], [1.923, 5.77, 2.04], [1.923, 1.923, 2.04], [5.77, 5.77, 2.04], [5.77, 1.923, 2.04], [1.923, 7.693, 3.4], [1.923, 3.846, 3.4], [5.77, 7.693, 3.4], [5.77, 3.846, 3.4], [3.846, 3.846, 4.76], [3.846, 0.0, 4.76], [0.0, 3.846, 4.76], [0.0, 0.0, 4.76], [3.844, 5.764, 6.122], [3.845, 1.928, 6.122], [7.692, 5.774, 6.122], [7.692, 1.918, 6.122], [1.922, 5.751, 7.484], [1.922, 1.936, 7.484], [5.768, 5.782, 7.482], [5.769, 1.905, 7.482], [1.946, 7.689, 8.808], [5.794, 3.843, 8.808], [1.892, 3.843, 8.876], [5.736, 7.689, 8.874], [3.88, 3.841, 10.144], [0.029, 7.688, 10.142], [3.806, 7.689, 10.264], [7.653, 3.842, 10.265], [0.018, 5.824, 11.564], [3.866, 1.976, 11.565], [3.866, 5.707, 11.561], [0.016, 1.859, 11.56], [1.928, 5.282, 12.967], [5.774, 1.44, 12.972], [1.92, 2.392, 12.968], [5.769, 6.238, 12.975], [4.332, 3.84, 13.876], [0.506, 7.679, 13.883], [3.642, 6.377, 14.799], [7.5, 2.521, 14.796], [3.644, 1.293, 14.78], [7.509, 5.135, 14.778], [2.411, 3.839, 15.612], [6.286, 7.674, 15.603], [5.304, 5.135, 16.479], [1.446, 1.303, 16.522], [5.279, 2.52, 16.494], [1.423, 6.379, 16.52], [0.212, 3.843, 17.384], [4.12, 7.681, 17.4], [3.083, 5.141, 18.216], [6.885, 1.318, 18.257], [3.086, 2.512, 18.262], [6.855, 6.38, 18.267], [5.771, 3.836, 19.125], [2.04, 7.684, 19.095], [0.84, 5.136, 19.937], [4.701, 1.351, 20.08], [0.867, 2.513, 19.971], [4.608, 6.388, 20.036], [3.606, 3.858, 20.86], [7.545, 7.661, 20.828], [6.224, 5.047, 21.708], [2.401, 1.357, 21.821], [6.513, 2.42, 21.856], [2.309, 6.395, 21.798]]}}, {"contact_face": "(10-10)", "contact_strains_percent": [3.1, -3.8], "area_angstrom2": 88.8, "formula": "Au55Nb21Si94", "electron_barrier_eV": 0.58, "hole_barrier_eV": 0.54, "interface_energy_J_per_m2": 1.03, "k_mesh": [6, 2, 1], "largest_force_eV_per_angstrom": 0.075, "relaxation_settled": true, "thickest_mixed_layer_angstrom": 0.0, "contact_atoms": 76, "contact_atoms_over_3.6_angstrom_from_the_semiconductors": 51, "structure_from_the_learned_potential": {"lattice_angstrom": [[3.846, 3.846, 0.0], [-11.539, 11.539, 0.0], [-6.861, 3.59, 36.332]], "species": ["Nb", "Nb", "Nb", "Nb", "Nb", "Nb", "Nb", "Au", "Au", "Au", "Au", "Au", "Au", "Au", "Au", "Au", "Au", "Au", "Au", "Au", "Si", "Si", "Si", "Si", "Si", "Si", "Si", "Si", "Si", "Si", "Si", "Si", "Si", "Si", "Si", "Si", "Si", "Si", "Si", "Si", "Si", "Si", "Si", "Si", "Si", "Si", "Si", "Si", "Si", "Si", "Si", "Si", "Si", "Si", "Si", "Si", "Si", "Si", "Si", "Si", "Si", "Si", "Si", "Si", "Si", "Si", "Si", "Si", "Si", "Si", "Si", "Si", "Si", "Si", "Si", "Si", "Si", "Si", "Si", "Si", "Si", "Si", "Si", "Si", "Si", "Si", "Si", "Si", "Si", "Si", "Si", "Si", "Si", "Si", "Si", "Si", "Si", "Si", "Si", "Si", "Si", "Si", "Si", "Si", "Si", "Si", "Si", "Si", "Si", "Si", "Si", "Si", "Si", "Au", "Si", "Au", "Au", "Au", "Au", "Au", "Au", "Au", "Au", "Au", "Au", "Au", "Au", "Au", "Nb", "Nb", "Nb", "Nb", "Nb", "Nb", "Nb", "Au", "Au", "Au", "Au", "Au", "Au", "Au", "Au", "Au", "Au", "Au", "Au", "Au", "Au", "Nb", "Nb", "Nb", "Nb", "Nb", "Nb", "Nb", "Au", "Au", "Au", "Au", "Au", "Au", "Au", "Au", "Au", "Au", "Au", "Au", "Au", "Au"], "cartesian_positions_angstrom": [[-3.843, 7.693, -14.394], [-1.06, 7.225, -14.358], [-6.625, 8.168, -14.33], [-5.534, 12.552, -14.189], [-2.148, 2.858, -14.221], [-8.258, 13.155, -14.068], [0.579, 2.275, -14.077], [-0.15, 4.984, -12.802], [-7.532, 10.418, -12.774], [-2.89, 5.498, -12.891], [-4.79, 9.883, -12.862], [2.552, 4.366, -12.681], [-5.762, 5.768, -12.802], [-10.24, 11.042, -12.65], [-9.618, 13.484, -11.514], [-0.272, 7.378, -11.462], [-7.422, 8.018, -11.447], [-3.838, 7.69, -11.465], [-0.97, 2.947, -11.287], [-6.714, 12.458, -11.266], [-0.173, 5.246, -10.271], [-7.508, 10.153, -10.257], [-3.886, 5.62, -10.236], [-3.798, 9.766, -10.236], [-7.734, 14.228, -9.981], [0.044, 1.179, -9.987], [1.798, 5.694, -8.966], [-9.485, 9.704, -8.959], [-1.99, 5.698, -8.862], [-5.69, 9.695, -8.857], [-5.764, 5.772, -8.854], [1.923, 1.931, -8.733], [-1.992, 3.768, -7.518], [-5.695, 11.626, -7.517], [-1.942, 7.662, -7.515], [-5.748, 7.728, -7.515], [1.855, 3.874, -7.443], [-9.544, 11.526, -7.441], [-7.654, 7.711, -6.126], [-7.614, 11.551, -6.116], [-3.881, 3.829, -6.127], [-3.846, 7.693, -6.13], [-11.538, 11.54, -6.135], [-0.074, 3.836, -6.117], [-7.693, 9.616, -4.76], [-7.693, 13.462, -4.76], [-3.846, 5.77, -4.76], [-3.846, 9.616, -4.76], [0.0, 1.923, -4.76], [0.0, 5.77, -4.76], [-5.77, 5.77, -3.4], [-5.77, 9.616, -3.4], [-1.923, 1.923, -3.4], [-1.923, 5.77, -3.4], [-9.616, 9.616, -3.4], [-9.616, 13.462, -3.4], [-5.77, 7.693, -2.04], [-5.77, 11.539, -2.04], [-1.923, 3.846, -2.04], [-1.923, 7.693, -2.04], [-9.616, 11.539, -2.04], [1.923, 3.846, -2.04], [-3.846, 3.846, -0.68], [-3.846, 7.693, -0.68], [-11.539, 11.539, -0.68], [0.0, 3.846, -0.68], [-7.693, 7.693, -0.68], [-7.693, 11.539, -0.68], [-3.846, 5.77, 0.68], [-3.846, 9.616, 0.68], [0.0, 1.923, 0.68], [0.0, 5.77, 0.68], [-7.693, 9.616, 0.68], [-7.693, 13.462, 0.68], [-1.923, 1.923, 2.04], [-1.923, 5.77, 2.04], [-9.616, 9.616, 2.04], [-9.616, 13.462, 2.04], [-5.77, 5.77, 2.04], [-5.77, 9.616, 2.04], [-1.923, 3.846, 3.4], [-1.923, 7.693, 3.4], [-9.616, 11.539, 3.4], [1.923, 3.846, 3.4], [-5.77, 7.693, 3.4], [-5.77, 11.539, 3.4], [-11.539, 11.539, 4.76], [0.0, 3.846, 4.76], [-7.693, 7.693, 4.76], [-7.693, 11.539, 4.76], [-3.846, 3.846, 4.76], [-3.846, 7.693, 4.76], [0.046, 1.913, 6.153], [-0.068, 5.77, 6.096], [-7.711, 9.623, 6.163], [-7.657, 13.462, 6.104], [-3.874, 5.764, 6.131], [-3.817, 9.62, 6.102], [-1.979, 1.948, 7.398], [-5.72, 9.682, 7.448], [-1.937, 9.597, 7.522], [-1.968, 5.768, 7.512], [-9.506, 13.378, 7.536], [-5.817, 13.454, 7.561], [1.946, 3.869, 8.714], [-5.765, 7.755, 8.775], [-2.048, 3.813, 8.834], [-1.984, 7.67, 8.933], [-5.81, 11.522, 8.946], [-9.442, 11.486, 8.994], [-0.015, 3.177, 9.883], [-0.023, 0.797, 9.956], [-7.65, 8.198, 10.077], [-0.065, 6.968, 10.206], [-3.95, 7.738, 10.242], [-7.521, 10.76, 10.487], [-4.574, 5.538, 11.317], [-1.433, 4.644, 11.341], [1.743, 4.19, 11.339], [-3.827, 9.955, 11.349], [-10.048, 11.24, 11.517], [-6.087, 12.376, 12.424], [-7.118, 8.578, 12.462], [-0.004, 2.138, 12.484], [-8.622, 13.445, 12.56], [-1.689, 7.118, 12.634], [1.04, 6.54, 12.743], [-4.417, 7.754, 12.764], [-3.573, 5.232, 14.07], [-2.446, 9.65, 14.027], [-7.989, 10.807, 13.94], [-0.834, 4.715, 14.113], [-5.225, 10.196, 14.045], [1.916, 4.161, 14.14], [-10.717, 11.302, 14.13], [1.095, 6.65, 15.436], [0.009, 2.24, 15.246], [-1.671, 7.198, 15.357], [-7.158, 8.287, 15.203], [-4.423, 7.718, 15.432], [-6.04, 12.662, 15.211], [-8.778, 13.222, 15.308], [-2.197, 5.017, 16.811], [0.526, 4.403, 16.757], [-4.939, 5.507, 16.825], [-6.562, 10.46, 16.67], [-3.805, 9.969, 16.73], [-9.322, 10.991, 16.668], [3.299, 3.907, 16.715], [-3.024, 7.467, 18.147], [-0.276, 6.908, 18.141], [-5.758, 8.005, 18.101], [-7.407, 12.941, 18.01], [-4.654, 12.398, 18.026], [1.376, 1.952, 18.035], [-1.382, 2.512, 18.092], [-2.202, 4.992, 19.502], [0.546, 4.435, 19.428], [-4.956, 5.536, 19.528], [-6.601, 10.462, 19.36], [-3.858, 9.934, 19.438], [-9.334, 11.028, 19.334], [3.292, 3.859, 19.368], [-1.653, 7.18, 20.955], [1.058, 6.62, 20.879], [-4.34, 7.741, 20.92], [-5.98, 12.664, 20.736], [-7.061, 8.277, 20.844], [-8.783, 13.204, 20.777], [-0.036, 2.212, 20.774]]}, "structure_relaxed_in_r2scan": {"lattice_angstrom": [[3.846, 3.846, 0.0], [-11.539, 11.539, 0.0], [-6.863, 3.593, 36.291]], "species": ["Nb", "Nb", "Nb", "Nb", "Nb", "Nb", "Nb", "Au", "Au", "Au", "Au", "Au", "Au", "Au", "Au", "Au", "Au", "Au", "Au", "Au", "Si", "Si", "Si", "Si", "Si", "Si", "Si", "Si", "Si", "Si", "Si", "Si", "Si", "Si", "Si", "Si", "Si", "Si", "Si", "Si", "Si", "Si", "Si", "Si", "Si", "Si", "Si", "Si", "Si", "Si", "Si", "Si", "Si", "Si", "Si", "Si", "Si", "Si", "Si", "Si", "Si", "Si", "Si", "Si", "Si", "Si", "Si", "Si", "Si", "Si", "Si", "Si", "Si", "Si", "Si", "Si", "Si", "Si", "Si", "Si", "Si", "Si", "Si", "Si", "Si", "Si", "Si", "Si", "Si", "Si", "Si", "Si", "Si", "Si", "Si", "Si", "Si", "Si", "Si", "Si", "Si", "Si", "Si", "Si", "Si", "Si", "Si", "Si", "Si", "Si", "Si", "Si", "Si", "Au", "Si", "Au", "Au", "Au", "Au", "Au", "Au", "Au", "Au", "Au", "Au", "Au", "Au", "Au", "Nb", "Nb", "Nb", "Nb", "Nb", "Nb", "Nb", "Au", "Au", "Au", "Au", "Au", "Au", "Au", "Au", "Au", "Au", "Au", "Au", "Au", "Au", "Nb", "Nb", "Nb", "Nb", "Nb", "Nb", "Nb", "Au", "Au", "Au", "Au", "Au", "Au", "Au", "Au", "Au", "Au", "Au", "Au", "Au", "Au"], "cartesian_positions_angstrom": [[-3.841, 7.695, -14.366], [-1.059, 7.217, -14.294], [-6.624, 8.181, -14.27], [-5.517, 12.547, -14.14], [-2.169, 2.855, -14.178], [-8.261, 13.158, -14.024], [0.58, 2.266, -14.034], [-0.144, 4.99, -12.756], [-7.529, 10.42, -12.73], [-2.911, 5.476, -12.889], [-4.764, 9.906, -12.861], [2.551, 4.329, -12.669], [-5.76, 5.769, -12.807], [-10.23, 11.073, -12.635], [-9.617, 13.481, -11.442], [-0.256, 7.39, -11.423], [-7.439, 8.008, -11.408], [-3.836, 7.687, -11.496], [-0.992, 2.923, -11.297], [-6.69, 12.482, -11.259], [-0.192, 5.24, -10.25], [-7.496, 10.159, -10.235], [-3.884, 5.635, -10.226], [-3.809, 9.746, -10.229], [-7.708, 14.248, -9.987], [0.01, 1.174, -9.981], [1.772, 5.706, -8.959], [-9.467, 9.683, -8.96], [-2.003, 5.705, -8.85], [-5.684, 9.682, -8.844], [-5.769, 5.771, -8.856], [1.923, 1.931, -8.761], [-1.995, 3.776, -7.513], [-5.696, 11.614, -7.51], [-1.944, 7.668, -7.514], [-5.749, 7.718, -7.512], [1.859, 3.871, -7.449], [-9.552, 11.523, -7.455], [-7.655, 7.709, -6.122], [-7.622, 11.55, -6.12], [-3.883, 3.83, -6.124], [-3.846, 7.693, -6.128], [-11.538, 11.54, -6.139], [-0.072, 3.836, -6.118], [-7.693, 9.616, -4.76], [-7.693, 13.462, -4.76], [-3.846, 5.77, -4.76], [-3.846, 9.616, -4.76], [0.0, 1.923, -4.76], [0.0, 5.77, -4.76], [-5.77, 5.77, -3.4], [-5.77, 9.616, -3.4], [-1.923, 1.923, -3.4], [-1.923, 5.77, -3.4], [-9.616, 9.616, -3.4], [-9.616, 13.462, -3.4], [-5.77, 7.693, -2.04], [-5.77, 11.539, -2.04], [-1.923, 3.846, -2.04], [-1.923, 7.693, -2.04], [-9.616, 11.539, -2.04], [1.923, 3.846, -2.04], [-3.846, 3.846, -0.68], [-3.846, 7.693, -0.68], [-11.539, 11.539, -0.68], [0.0, 3.846, -0.68], [-7.693, 7.693, -0.68], [-7.693, 11.539, -0.68], [-3.846, 5.77, 0.68], [-3.846, 9.616, 0.68], [0.0, 1.923, 0.68], [0.0, 5.77, 0.68], [-7.693, 9.616, 0.68], [-7.693, 13.462, 0.68], [-1.923, 1.923, 2.04], [-1.923, 5.77, 2.04], [-9.616, 9.616, 2.04], [-9.616, 13.462, 2.04], [-5.77, 5.77, 2.04], [-5.77, 9.616, 2.04], [-1.923, 3.846, 3.4], [-1.923, 7.693, 3.4], [-9.616, 11.539, 3.4], [1.923, 3.846, 3.4], [-5.77, 7.693, 3.4], [-5.77, 11.539, 3.4], [-11.539, 11.539, 4.76], [0.0, 3.846, 4.76], [-7.693, 7.693, 4.76], [-7.693, 11.539, 4.76], [-3.846, 3.846, 4.76], [-3.846, 7.693, 4.76], [0.046, 1.913, 6.156], [-0.055, 5.77, 6.101], [-7.706, 9.62, 6.156], [-7.665, 13.458, 6.113], [-3.875, 5.767, 6.123], [-3.812, 9.621, 6.093], [-1.965, 1.937, 7.407], [-5.712, 9.69, 7.432], [-1.933, 9.604, 7.518], [-1.97, 5.782, 7.498], [-9.523, 13.355, 7.557], [-5.811, 13.434, 7.558], [1.971, 3.859, 8.731], [-5.755, 7.769, 8.745], [-2.038, 3.828, 8.813], [-1.979, 7.677, 8.91], [-5.785, 11.508, 8.945], [-9.4, 11.442, 9.007], [-0.01, 3.162, 9.872], [-0.028, 0.814, 9.98], [-7.625, 8.238, 10.058], [-0.053, 7.054, 10.22], [-3.947, 7.723, 10.227], [-7.47, 10.794, 10.539], [-4.613, 5.548, 11.372], [-1.396, 4.693, 11.311], [1.733, 4.197, 11.324], [-3.845, 9.968, 11.283], [-10.054, 11.206, 11.482], [-6.101, 12.408, 12.428], [-7.15, 8.55, 12.469], [0.004, 2.158, 12.465], [-8.654, 13.43, 12.537], [-1.645, 7.122, 12.674], [1.073, 6.574, 12.734], [-4.394, 7.792, 12.745], [-3.597, 5.244, 14.08], [-2.463, 9.651, 13.997], [-7.977, 10.824, 13.934], [-0.898, 4.698, 14.105], [-5.219, 10.21, 14.011], [1.879, 4.149, 14.111], [-10.734, 11.284, 14.103], [1.07, 6.638, 15.42], [-0.015, 2.226, 15.225], [-1.691, 7.194, 15.383], [-7.161, 8.295, 15.19], [-4.436, 7.734, 15.403], [-6.045, 12.666, 15.212], [-8.794, 13.221, 15.286], [-2.212, 4.997, 16.808], [0.504, 4.39, 16.741], [-4.935, 5.525, 16.811], [-6.559, 10.46, 16.665], [-3.799, 9.969, 16.719], [-9.317, 10.998, 16.659], [3.28, 3.901, 16.694], [-3.018, 7.464, 18.136], [-0.28, 6.899, 18.126], [-5.746, 8.007, 18.09], [-7.4, 12.947, 18.009], [-4.654, 12.404, 18.026], [1.385, 1.944, 18.025], [-1.384, 2.498, 18.083], [-2.211, 4.979, 19.496], [0.543, 4.432, 19.411], [-4.944, 5.534, 19.515], [-6.574, 10.461, 19.351], [-3.825, 9.947, 19.429], [-9.32, 11.032, 19.318], [3.301, 3.861, 19.341], [-1.668, 7.175, 20.936], [1.049, 6.616, 20.881], [-4.352, 7.755, 20.898], [-5.986, 12.672, 20.715], [-7.073, 8.288, 20.85], [-8.787, 13.213, 20.749], [-0.043, 2.214, 20.75]]}}, {"contact_face": "(10-10)", "contact_strains_percent": [-0.8, -2.8], "area_angstrom2": 74.0, "formula": "Au45Nb20Si83", "electron_barrier_eV": 0.37, "hole_barrier_eV": 0.75, "interface_energy_J_per_m2": 1.12, "rough_electron_barriers_at_the_semiconductors_upper_and_lower_faces_from_the_field_in_its_middle_eV": [0.28, 0.45], "depth_of_the_deepest_atom_whose_bonding_differs_from_the_bulks_angstrom": 4.1, "k_mesh": [6, 2, 1], "largest_force_eV_per_angstrom": 0.06, "relaxation_settled": true, "thickest_mixed_layer_angstrom": 2.7, "contact_atoms": 65, "contact_atoms_over_3.6_angstrom_from_the_semiconductors": 38, "structure_from_the_learned_potential": {"lattice_angstrom": [[3.846, 3.846, 0.0], [-11.539, 7.693, 0.0], [-1.81, 1.634, 37.675]], "species": ["Nb", "Nb", "Nb", "Nb", "Nb", "Nb", "Au", "Au", "Au", "Au", "Au", "Au", "Si", "Au", "Au", "Au", "Si", "Si", "Au", "Si", "Nb", "Si", "Si", "Si", "Si", "Si", "Si", "Si", "Si", "Si", "Si", "Si", "Si", "Si", "Si", "Si", "Si", "Si", "Si", "Si", "Si", "Si", "Si", "Si", "Si", "Si", "Si", "Si", "Si", "Si", "Si", "Si", "Si", "Si", "Si", "Si", "Si", "Si", "Si", "Si", "Si", "Si", "Si", "Si", "Si", "Si", "Si", "Si", "Si", "Si", "Si", "Si", "Si", "Si", "Si", "Si", "Si", "Si", "Si", "Si", "Si", "Si", "Si", "Si", "Si", "Si", "Si", "Si", "Si", "Si", "Si", "Si", "Si", "Si", "Si", "Si", "Si", "Nb", "Si", "Si", "Au", "Au", "Au", "Au", "Au", "Si", "Au", "Au", "Au", "Au", "Au", "Au", "Nb", "Nb", "Nb", "Nb", "Nb", "Nb", "Au", "Au", "Au", "Au", "Au", "Au", "Au", "Au", "Au", "Au", "Au", "Au", "Nb", "Nb", "Nb", "Nb", "Nb", "Nb", "Au", "Au", "Au", "Au", "Au", "Au", "Au", "Au", "Au", "Au", "Au", "Au"], "cartesian_positions_angstrom": [[-9.307, 9.459, -15.702], [-6.032, 6.221, -15.709], [-2.879, 3.073, -15.688], [-7.36, 11.397, -15.68], [-4.147, 8.168, -15.665], [-1.0, 4.953, -15.658], [-3.483, 5.742, -14.222], [-0.335, 2.336, -14.159], [-6.913, 9.134, -14.216], [-8.308, 6.587, -14.13], [2.217, 3.649, -13.51], [0.053, 5.844, -13.288], [-2.022, 3.966, -13.216], [-5.819, 4.242, -13.345], [-5.587, 7.084, -12.939], [-9.858, 8.522, -12.933], [-7.707, 7.726, -11.728], [-3.9, 3.992, -11.653], [-0.109, 3.762, -11.578], [3.659, 3.843, -11.577], [-5.787, 9.692, -11.67], [-3.655, 7.727, -11.636], [0.022, 5.82, -10.309], [-3.768, 5.846, -10.229], [-0.062, 1.867, -10.174], [-7.794, 9.609, -10.164], [-7.593, 5.786, -10.193], [-1.862, 5.772, -8.878], [-1.969, 1.934, -8.848], [-5.762, 9.622, -8.856], [-5.686, 5.798, -8.85], [1.849, 1.899, -8.812], [-1.902, 7.693, -7.504], [-1.919, 3.859, -7.495], [1.897, 3.856, -7.484], [-5.762, 7.705, -7.487], [-9.612, 7.68, -7.466], [3.832, 3.843, -6.126], [-3.83, 7.698, -6.133], [-7.685, 7.69, -6.119], [-0.012, 3.842, -6.116], [-3.836, 3.854, -6.126], [0.0, 1.923, -4.76], [-7.693, 5.77, -4.76], [-7.693, 9.616, -4.76], [0.0, 5.77, -4.76], [-3.846, 5.77, -4.76], [-5.77, 9.616, -3.4], [-1.923, 5.77, -3.4], [-5.77, 5.77, -3.4], [1.923, 1.923, -3.4], [-1.923, 1.923, -3.4], [-9.616, 7.693, -2.04], [-1.923, 7.693, -2.04], [-5.77, 7.693, -2.04], [1.923, 3.846, -2.04], [-1.923, 3.846, -2.04], [-3.846, 7.693, -0.68], [0.0, 3.846, -0.68], [-3.846, 3.846, -0.68], [-7.693, 7.693, -0.68], [3.846, 3.846, -0.68], [-7.693, 5.77, 0.68], [0.0, 5.77, 0.68], [-3.846, 5.77, 0.68], [-7.693, 9.616, 0.68], [0.0, 1.923, 0.68], [-1.923, 5.77, 2.04], [1.923, 1.923, 2.04], [-1.923, 1.923, 2.04], [-5.77, 5.77, 2.04], [-5.77, 9.616, 2.04], [-1.923, 7.693, 3.4], [1.923, 3.846, 3.4], [-1.923, 3.846, 3.4], [-5.77, 7.693, 3.4], [-9.616, 7.693, 3.4], [0.0, 3.846, 4.76], [-7.693, 7.693, 4.76], [3.846, 3.846, 4.76], [-3.846, 3.846, 4.76], [-3.846, 7.693, 4.76], [-0.001, 5.762, 6.111], [-7.749, 9.625, 6.144], [-0.028, 1.914, 6.114], [-3.767, 5.771, 6.114], [-7.671, 5.778, 6.115], [-5.658, 5.759, 7.447], [-5.801, 9.663, 7.451], [-1.944, 1.909, 7.475], [-1.881, 5.698, 7.521], [1.848, 1.92, 7.52], [-1.844, 7.629, 8.83], [1.754, 3.854, 8.842], [-1.89, 3.759, 8.913], [-5.768, 7.778, 8.95], [-9.618, 7.755, 8.982], [-7.627, 5.93, 8.97], [-7.795, 11.089, 10.073], [-3.833, 3.67, 10.247], [-3.75, 7.325, 10.254], [-7.649, 8.621, 10.332], [-0.055, 3.716, 10.449], [2.251, 5.067, 11.261], [-9.087, 6.556, 11.46], [-4.159, 5.473, 11.714], [-0.249, 6.072, 12.299], [-5.574, 7.729, 12.329], [0.984, 1.042, 12.445], [-6.76, 5.218, 12.307], [-1.976, 3.977, 12.468], [-8.393, 10.361, 12.462], [0.474, 3.442, 13.908], [-2.798, 6.528, 13.86], [-7.96, 7.885, 13.903], [-1.441, 1.508, 14.021], [-6.011, 9.835, 14.071], [-4.669, 4.595, 14.065], [-7.257, 5.284, 15.105], [-10.444, 8.542, 15.238], [-2.111, 4.023, 15.235], [-5.351, 7.226, 15.099], [-8.532, 10.466, 15.219], [-0.207, 5.949, 15.151], [-1.81, 7.559, 16.667], [-8.828, 6.893, 16.644], [-0.504, 2.444, 16.67], [-3.745, 5.662, 16.596], [-6.92, 8.821, 16.629], [1.4, 4.379, 16.654], [-3.092, 3.087, 17.978], [-6.28, 6.272, 17.973], [-9.49, 9.486, 17.986], [-1.173, 5.004, 17.983], [-4.364, 8.196, 17.973], [-7.57, 11.408, 17.99], [-1.799, 7.555, 19.392], [-8.814, 6.886, 19.355], [-0.511, 2.439, 19.353], [-3.714, 5.629, 19.277], [-6.927, 8.849, 19.316], [1.36, 4.417, 19.358], [-0.216, 5.97, 20.994], [-7.243, 5.304, 20.966], [-10.437, 8.52, 20.792], [-2.144, 4.05, 20.763], [-5.313, 7.225, 20.703], [-8.536, 10.455, 20.736]]}, "structure_relaxed_in_r2scan": {"lattice_angstrom": [[3.846, 3.846, 0.0], [-11.539, 7.693, 0.0], [-1.836, 1.63, 37.652]], "species": ["Nb", "Nb", "Nb", "Nb", "Nb", "Nb", "Au", "Au", "Au", "Au", "Au", "Au", "Si", "Au", "Au", "Au", "Si", "Si", "Au", "Si", "Nb", "Si", "Si", "Si", "Si", "Si", "Si", "Si", "Si", "Si", "Si", "Si", "Si", "Si", "Si", "Si", "Si", "Si", "Si", "Si", "Si", "Si", "Si", "Si", "Si", "Si", "Si", "Si", "Si", "Si", "Si", "Si", "Si", "Si", "Si", "Si", "Si", "Si", "Si", "Si", "Si", "Si", "Si", "Si", "Si", "Si", "Si", "Si", "Si", "Si", "Si", "Si", "Si", "Si", "Si", "Si", "Si", "Si", "Si", "Si", "Si", "Si", "Si", "Si", "Si", "Si", "Si", "Si", "Si", "Si", "Si", "Si", "Si", "Si", "Si", "Si", "Si", "Nb", "Si", "Si", "Au", "Au", "Au", "Au", "Au", "Si", "Au", "Au", "Au", "Au", "Au", "Au", "Nb", "Nb", "Nb", "Nb", "Nb", "Nb", "Au", "Au", "Au", "Au", "Au", "Au", "Au", "Au", "Au", "Au", "Au", "Au", "Nb", "Nb", "Nb", "Nb", "Nb", "Nb", "Au", "Au", "Au", "Au", "Au", "Au", "Au", "Au", "Au", "Au", "Au", "Au"], "cartesian_positions_angstrom": [[-9.277, 9.451, -15.667], [-6.006, 6.205, -15.683], [-2.87, 3.091, -15.644], [-7.312, 11.401, -15.601], [-4.114, 8.169, -15.598], [-0.992, 4.952, -15.627], [-3.454, 5.736, -14.237], [-0.337, 2.383, -14.15], [-6.866, 9.089, -14.199], [-8.325, 6.657, -14.13], [2.152, 3.755, -13.553], [0.076, 5.843, -13.238], [-2.032, 3.985, -13.17], [-5.789, 4.248, -13.326], [-5.529, 7.085, -12.928], [-9.88, 8.593, -12.94], [-7.694, 7.755, -11.812], [-3.905, 3.956, -11.602], [-0.146, 3.762, -11.526], [3.642, 3.854, -11.628], [-5.78, 9.747, -11.703], [-3.608, 7.7, -11.621], [0.013, 5.819, -10.258], [-3.764, 5.837, -10.213], [-0.093, 1.837, -10.165], [-7.828, 9.601, -10.203], [-7.582, 5.779, -10.23], [-1.872, 5.76, -8.851], [-1.974, 1.913, -8.822], [-5.78, 9.624, -8.884], [-5.692, 5.808, -8.856], [1.822, 1.885, -8.827], [-1.914, 7.701, -7.505], [-1.92, 3.844, -7.476], [1.891, 3.831, -7.48], [-5.768, 7.716, -7.498], [-9.61, 7.671, -7.479], [3.833, 3.841, -6.131], [-3.838, 7.702, -6.133], [-7.688, 7.69, -6.122], [-0.011, 3.836, -6.107], [-3.845, 3.855, -6.124], [0.0, 1.923, -4.76], [-7.693, 5.77, -4.76], [-7.693, 9.616, -4.76], [0.0, 5.77, -4.76], [-3.846, 5.77, -4.76], [-5.77, 9.616, -3.4], [-1.923, 5.77, -3.4], [-5.77, 5.77, -3.4], [1.923, 1.923, -3.4], [-1.923, 1.923, -3.4], [-9.616, 7.693, -2.04], [-1.923, 7.693, -2.04], [-5.77, 7.693, -2.04], [1.923, 3.846, -2.04], [-1.923, 3.846, -2.04], [-3.846, 7.693, -0.68], [0.0, 3.846, -0.68], [-3.846, 3.846, -0.68], [-7.693, 7.693, -0.68], [3.846, 3.846, -0.68], [-7.693, 5.77, 0.68], [0.0, 5.77, 0.68], [-3.846, 5.77, 0.68], [-7.693, 9.616, 0.68], [0.0, 1.923, 0.68], [-1.923, 5.77, 2.04], [1.923, 1.923, 2.04], [-1.923, 1.923, 2.04], [-5.77, 5.77, 2.04], [-5.77, 9.616, 2.04], [-1.923, 7.693, 3.4], [1.923, 3.846, 3.4], [-1.923, 3.846, 3.4], [-5.77, 7.693, 3.4], [-9.616, 7.693, 3.4], [0.0, 3.846, 4.76], [-7.693, 7.693, 4.76], [3.846, 3.846, 4.76], [-3.846, 3.846, 4.76], [-3.846, 7.693, 4.76], [0.006, 5.762, 6.113], [-7.765, 9.631, 6.129], [-0.013, 1.914, 6.117], [-3.753, 5.774, 6.112], [-7.648, 5.776, 6.108], [-5.648, 5.69, 7.454], [-5.804, 9.655, 7.409], [-1.931, 1.9, 7.474], [-1.876, 5.685, 7.52], [1.866, 1.938, 7.531], [-1.847, 7.6, 8.837], [1.777, 3.869, 8.864], [-1.91, 3.752, 8.904], [-5.847, 7.786, 8.889], [-9.579, 7.774, 8.982], [-7.652, 5.964, 8.947], [-7.722, 11.13, 10.129], [-3.84, 3.648, 10.262], [-3.83, 7.341, 10.17], [-7.626, 8.65, 10.412], [-0.064, 3.816, 10.436], [2.345, 5.148, 11.235], [-9.036, 6.513, 11.415], [-4.112, 5.498, 11.683], [-0.179, 6.036, 12.322], [-5.574, 7.675, 12.323], [0.974, 0.881, 12.482], [-6.772, 5.168, 12.282], [-1.992, 4.013, 12.465], [-8.537, 10.364, 12.465], [0.444, 3.39, 13.908], [-2.766, 6.518, 13.875], [-7.975, 7.868, 13.906], [-1.475, 1.48, 13.982], [-6.017, 9.825, 14.024], [-4.664, 4.616, 14.03], [-7.262, 5.282, 15.086], [-10.474, 8.518, 15.244], [-2.114, 4.014, 15.229], [-5.35, 7.218, 15.1], [-8.55, 10.436, 15.215], [-0.204, 5.936, 15.147], [-1.813, 7.555, 16.648], [-8.836, 6.878, 16.636], [-0.516, 2.435, 16.675], [-3.742, 5.65, 16.602], [-6.927, 8.808, 16.624], [1.396, 4.363, 16.66], [-3.09, 3.074, 17.972], [-6.279, 6.268, 17.975], [-9.487, 9.486, 17.997], [-1.175, 4.991, 17.981], [-4.367, 8.183, 17.972], [-7.571, 11.404, 17.988], [-1.791, 7.528, 19.371], [-8.821, 6.882, 19.343], [-0.521, 2.43, 19.355], [-3.719, 5.612, 19.284], [-6.934, 8.849, 19.31], [1.349, 4.415, 19.369], [-0.217, 5.973, 21.018], [-7.24, 5.294, 20.914], [-10.441, 8.506, 20.776], [-2.139, 4.048, 20.771], [-5.319, 7.227, 20.689], [-8.539, 10.451, 20.741]]}}], "notes_on_the_results": {"notes": ["the chemical potentials given are in the middle of the range that the two crystals allow; the search could add or remove atoms at those, as if from a reservoir, and the interface energy includes what that gained; had the two crystals been their only source, with pure elements left over, the same cells would give about 1.0 J/m², or less if those elements reacted in turn", "in 2 of its 4 cells the two crystals have mixed, so the interface isn't abrupt: the barrier there is that of the mixed layer found, and not of the contact's own crystal and face, and the interface energy includes the heat of that reaction, as far as this thin cell and short search let it go"]}, "run_times": ["structure search with the learned potential PET-MAD, 7 runs (88 to 181 atoms): 474 to 1,513 s each on 16 vCPUs (AMD EPYC, Intel Xeon).", "r²SCAN relaxation in our DFT code, 4 runs (88 to 170 atoms): 110 to 483 s each on 16 vCPUs (AMD EPYC, Intel Xeon).", "r²SCAN single point in our DFT code (88 atoms): 208 s on 16 vCPUs (AMD EPYC).", "r²SCAN single point in our DFT code, 3 runs (119 to 170 atoms): 104 to 425 s each on 16 vCPUs (AMD EPYC, Intel Xeon)."]}